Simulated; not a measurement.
{"formula": "Ca2InSn", "space_group": "P2_1/m", "property": "relaxed structure and formation energy", "method": {"name": "r²SCAN", "program": "dft", "known_error": "On alloys and other crystals with few anions or none in our tests, it missed measured formation enthalpies by 0.05 eV per atom and volumes by 1.5% on average. Its competing phases and elements may have used any of our builds. Put on one zero, their energies agreed within 0.13 meV per atom in nine of ten, but about one magnetic run in fifty ended in another state."}, "notes": ["A learned potential took the relaxation's first steps, and DFT finished it. No distortion of lower symmetry was looked for, except any that an order of spins or orbitals brings, so the crystal may be unstable against one.", "The values with spin–orbit coupling rest on a further run, with no atom moved. All the others leave it out.", "The hull is built from a list of measured and predicted phases of these elements, in the same method. Most of those were relaxed by a learned potential and then loosely by DFT, which in a few left the potential's cell as it was.", "The states at the Fermi level are averaged over about 0.1 eV.", "A label such as Ca1 counts that element's sites, in the structure's order.", "The formation energy is relative to fcc Ca, tetragonal In and grey Sn.", "Our list of phases has no other structure of this formula, so none was compared.", "r²SCAN puts grey tin, the reference for Sn, about 0.1 eV per atom too far below white tin, the metal (against the real difference in Mehl et al., arXiv:2010.07168). So a metal's formation energy can be about 0.1 eV too high for each Sn atom, as our fit to measured intermetallics also finds, with a wide scatter. That changes its energy above the hull only where elemental Sn is a competing phase."], "structure": {"cell": {"a": 6.269, "b": 4.533, "c": 9.1, "beta": 107.78}, "sites": [["Ca", "2e", 0.201, 0.25, 0.4284], ["Ca", "2e", 0.7116, 0.25, 0.9332], ["In", "2e", 0.6239, 0.25, 0.29], ["Sn", "2e", 0.1375, 0.25, 0.7887]], "relaxed_in": "r²SCAN", "before_relaxation": {"source": "a calculated one from the Alexandria database", "space_group": "P2_1/m", "cell": {"a": 6.289, "b": 4.571, "c": 9.083, "beta": 108.22}, "sites": [["Ca", "2e", 0.1999, 0.25, 0.4281], ["Ca", "2e", 0.7128, 0.25, 0.9336], ["In", "2e", 0.621, 0.25, 0.2912], ["Sn", "2e", 0.1359, 0.25, 0.7894]]}}, "values": {"formation_energy_eV_per_atom": -0.68, "energy_above_hull_meV_per_atom": 18, "cohesive_energy_eV_per_atom": 3.14, "band_gap_eV": 0.0, "states_at_fermi_level_per_eV_per_atom": 0.37, "unenhanced_sommerfeld_coefficient_mJ_per_K2_per_mol_of_atoms": 0.88, "density_g_per_cm3": 4.23, "volume_Å3_per_atom": 30.78, "magnetic_order": "none", "formation_energy_with_spin_orbit_eV_per_atom": -0.684, "band_gap_with_spin_orbit_eV": 0.0, "states_at_fermi_level_with_spin_orbit_per_eV_per_atom": 0.38, "dimensions_of_bonding": 3, "is_polar": false, "nearest_neighbours_Å": {"In–Sn": 2.92, "Ca–In": 3.26, "Ca–Sn": 3.31}, "neighbours": {"Ca1": "4 In (1 at 3.26, 2 at 3.35 and 1 at 3.45 Å), 3 Sn (2 at 3.31 and 1 at 3.42 Å) and 6 Ca (2 at 3.90, 2 at 4.17 and 2 at 4.23 Å)", "Ca2": "4 Sn (2 at 3.31, 1 at 3.32 and 1 at 3.43 Å), 3 In (2 at 3.33 and 1 at 3.45 Å) and 6 Ca (2 at 3.95, 2 at 4.12 and 2 at 4.17 Å)", "In": "2 Sn at 2.92 Å (102° apart) and 7 Ca at 3.26 to 3.45 Å", "Sn": "2 In at 2.92 Å (102° apart) and 7 Ca at 3.31 to 3.43 Å"}, "lowest_mixture_of_other_formulas": [{"formula": "CaIn2", "space_group": "P6_3/mmc", "share_of_atoms": 0.375, "formation_energy_eV_per_atom": -0.594, "structure_is_from": "the Materials Project"}, {"formula": "Ca2Sn", "space_group": "Pnma", "share_of_atoms": 0.375, "formation_energy_eV_per_atom": -0.766, "structure_is_from": "the Materials Project"}, {"formula": "CaSn", "space_group": "Cmcm", "share_of_atoms": 0.25, "formation_energy_eV_per_atom": -0.75, "structure_is_from": "the Materials Project"}], "energy_above_that_mixture_meV_per_atom": 18}, "notes_on_the_results": {"notes": ["The relaxed crystal is itself among the listed phases, one from Alexandria.", "No moments survive from a start with parallel spins. The first, coarse run had moments, which died in the relaxation."]}, "run_times": {"relaxation_and_ground_state": ["The learned potential PET-MAD, first guess at the structure, which DFT may not use (8 atoms): 15 s on 4 vCPUs (AMD EPYC).", "r²SCAN single point, 3 runs (8 atoms): from 13 s (140 k-points, light settings) to 22 s (140 k-points, spin-polarised, light settings) on 4 vCPUs (AMD EPYC), summing to 50 s.", "r²SCAN single point (8 atoms, 378 k-points): 13 s on 16 vCPUs (AMD EPYC).", "r²SCAN relaxation, 2 runs (8 atoms, 168 k-points, spin-polarised, 6 steps): 23 to 25 s each on 16 vCPUs (AMD EPYC).", "r²SCAN single point with band energies (8 atoms, 200 k-points, bands at 272 k-points): 14 s on 16 vCPUs (AMD EPYC).", "r²SCAN single point with density of states (8 atoms, 80 k-points, 640-point k-mesh for the density of states): 10 s on 16 vCPUs (AMD EPYC).", "r²SCAN+SOC single point with density of states (8 atoms, 80 k-points, 640-point k-mesh for the density of states): 54 s on 16 vCPUs (AMD EPYC).", "Together these used 41 vCPU-minutes."]}}